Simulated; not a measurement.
{"formula": "MnSn2SbSe5", "space_group": "Cmc2_1", "property": "Bader charges", "method": {"name": "r²SCAN+rVV10, with Bader's analysis of the density", "program": "our DFT code", "known_error": "In our tests on over 100 crystals, our DFT code's and VASP's mean charges of an element differed by 0.01 e in the median, and by about 0.3 e at most, in perchlorates, where our DFT code's match a calculation with all the electrons."}, "notes": ["Sites are numbered by element in the order of the structure's list, and are given only where an element's atoms differ by 0.05 e or more.", "A Bader charge is not an oxidation state: in a salt it's usually smaller, and in an alloy it also counts how the atoms share the space.", "Our own script averages the atoms' charges, and gives any maximum of the density on a bond between two like atoms of a non-metal or metalloid to those atoms.", "The values leave out spin–orbit coupling.", "The remaining notes are on the crystal's structure and ground state.", "r²SCAN+rVV10 can choose the wrong magnetic order, or give one to a crystal that really has none."], "caution": "The crystal's structure or ground state is in some doubt; see the notes after the results.", "structure": {"cell": {"a": 4.024, "b": 17.89, "c": 12.804}, "sites": [["Mn", "4a", 0, 0.0339, 0], ["Sn", "4a", 0, 0.3725, 0.1682], ["Sn", "4a", 0, 0.3916, 0.781], ["Sb", "4a", 0, 0.2832, 0.4576], ["Se", "4a", 0, 0.021, 0.676], ["Se", "4a", 0, 0.0979, 0.4347], ["Se", "4a", 0, 0.156, 0.0934], ["Se", "4a", 0, 0.2354, 0.8033], ["Se", "4a", 0, 0.4226, 0.3908]], "relaxed_in": "r²SCAN+rVV10", "starting_structure": "a calculated one from the Alexandria database"}, "values": {"mean_charges_e": {"Mn": 1.13, "Sn": 0.93, "Sb": 1.02, "Se": -0.8}, "charges_of_unlike_sites_e": {"Se1": -0.8, "Se2": -0.86, "Se3": -0.76, "Se4": -0.78, "Se5": -0.81}, "mean_basin_volumes_Å3": {"Mn": 12.8, "Sn": 24.8, "Sb": 23.8, "Se": 28.8}}, "ground_state": {"method": "r²SCAN+rVV10", "program": "our DFT code", "energy_above_hull_meV_per_atom": 66, "magnetic_order": "antiferromagnetic"}, "notes_on_the_results": {"notes": ["The remaining notes are on the crystal's structure and ground state.", "The ground state's band edges weren't searched for again with spin–orbit coupling, so its gap with that may be too wide.", "Calculated moments can open a gap as narrow as this crystal's in one that is really a metal, as r²SCAN's do in TaSe₂, though a real gap may also be wider."]}, "run_times": {"this_property": ["Our DFT code, r²SCAN+rVV10 single point with Bader charges (36 atoms, 72 k-points, spin-polarised): 5.7 min on 16 vCPUs (AMD EPYC)."]}}